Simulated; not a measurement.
{"formula": "HfAl2", "space_group": "P6_3/mmc", "property": "relaxed structure and ground state", "method": {"name": "r²SCAN+rVV10", "program": "dft", "spin_orbit_shift_from": {"band gap": "r²SCAN+rVV10+SOC", "formation energy": "r²SCAN+rVV10+SOC"}, "in_general": "The crystal is relaxed with density functional theory in a plane-wave PAW code, using r²SCAN+rVV10, with spin. That is r²SCAN, a meta-GGA functional, with the nonlocal rVV10 term for dispersion forces. DFT starts from a learned potential's guess (PET-MAD or PET-OMat) where that lies near the starting structure, and from the starting structure too where the guess goes far. A few collinear magnetic orders are tried wherever a moment survives, and the relaxation keeps the starting symmetry unless such an order lowers it. All this is at 0 K, for perfectly ordered crystals, without zero-point energy, spin–orbit coupling or a Hubbard U.", "caveats": ["In tests, the formation energies of hafnium's oxides and nitrides differed by up to 0.07 eV per atom between programs that used the same functional."]}, "structure": {"cell": {"a": 5.223, "c": 8.628}, "sites": [["Hf", "4f", "1/3", "2/3", 0.0643], ["Al", "2a", 0, 0, 0], ["Al", "6h", 0.8291, 0.6582, 0.25]], "relaxed_in": "r²SCAN+rVV10", "starting_structure": "a calculated one from the Materials Project", "before_relaxation": {"space_group": "P6_3/mmc", "cell": {"a": 5.221, "c": 8.656}, "sites": [["Hf", "4f", "1/3", "2/3", 0.0648], ["Al", "2a", 0, 0, 0], ["Al", "6h", 0.8293, 0.6586, 0.25]]}}, "values": {"volume_Å3_per_atom": 16.99, "density_g_per_cm3": 7.58, "formation_energy_eV_per_atom": -0.512, "cohesive_energy_eV_per_atom": 5.24, "band_gap_eV": 0.0, "formation_energy_with_spin_orbit_eV_per_atom": -0.513, "band_gap_with_spin_orbit_eV": 0.0, "magnetic_order": "none"}, "notes_on_the_results": {"notes": ["Relaxed HfAl₂: space group P6_3/mmc, 12 atoms in the primitive cell, 16.99 Å³ per atom, 7.58 g/cm³", "Neighbours: Hf has 12 Al (6 at 3.06, 3 at 3.07 and 3 at 3.08 Å) and 4 Hf at 3.21 Å. Al1 has 6 Al at 2.65 Å and 6 Hf at 3.07 Å [icosahedron]. Al2 has 6 Al (2 at 2.55, 2 at 2.65 and 2 at 2.68 Å) and 6 Hf (4 at 3.06 and 2 at 3.08 Å) [icosahedron].", "Formation energy: −0.512 eV per atom, from hcp Hf (space group P6_3/mmc) and fcc Al (space group Fm-3m).", "Cohesive energy: 5.24 eV per atom, from free atoms. The elements' own are Hf 6.69, Al 3.74. The calculated values leave out spin–orbit coupling, which lowers the cohesive energy of this crystal by 0.12 eV per atom, to 5.12. That estimate combines the change in its formation energy with those in the elements' own cohesive energies.", "Magnetism: no moments. No lower state came from starting with parallel spins.", "Band gap (r²SCAN+rVV10): none, as the valence and conduction bands overlap, by at least 0.47 eV. The density of states at the Fermi level, averaged over about 0.1 eV, is 0.28 per eV per atom.", "Band gap in r²SCAN+rVV10, with spin–orbit coupling: none, as the valence and conduction bands overlap by at least 0.46 eV. Without it there is none, as they overlap by at least 0.47 eV. The two overlaps come from different k-points, so a change in them needn't all be the coupling's. The coupling hardly changes the density of states at the Fermi level.", "In r²SCAN+rVV10 the coupling lowers the formation energy by 0.001 eV per atom, to −0.513."]}, "run_times": {"this_calculation": ["r²SCAN+rVV10 single point, 5 runs (12 atoms): from 9 s (196 k-points, light settings) to 23 s (600 k-points) on 4 vCPUs (AMD EPYC), summing to 87 s.", "r²SCAN+rVV10 relaxation (12 atoms, 245 k-points, 5 steps): 19 s on 16 vCPUs (Intel Xeon).", "r²SCAN+rVV10 single point with band energies, 2 runs (12 atoms, 320 k-points): 7 s (bands at 125 k-points) and 16 s (bands at 318 k-points) on 16 vCPUs.", "r²SCAN+rVV10 single point with band energies (12 atoms, 320 k-points, bands at 14 k-points): 12 s on 4 vCPUs (AMD EPYC).", "r²SCAN+rVV10 single point with density of states (12 atoms, 144 k-points, 1,152-point k-mesh for the density of states): 11 s on 16 vCPUs (Intel Xeon).", "r²SCAN+rVV10+SOC single point with density of states (12 atoms, 144 k-points, 1,152-point k-mesh for the density of states): 14 s on 16 vCPUs (AMD EPYC).", "r²SCAN+rVV10+SOC single point with band energies (12 atoms, 144 k-points, bands at 11 k-points): 13 s on 16 vCPUs (Intel Xeon).", "Together these used 28 vCPU-minutes."]}}